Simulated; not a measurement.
{"material": "amorphous SiO₂/largely crystalline HfO₂ with an oxide layer of 75% Nb and 25% Mo", "family": "dipole layers between amorphous silica and largely crystalline hafnia", "design": {"dopant": "Mo", "codopant": "Nb", "share": 75}, "added_cations_1e14_per_cm2": {"Mo": 1.81, "Nb": 5.44}, "method": "Learned potentials made this structure. NEP89 quenched the two films, and PET-MAD relaxed them, and then, with every mass set to 25 u, melted the middle of the stack at 5000 K, held it at 3200 K for 4.5 ps, cooled it to 1400 K in 9 ps and then to 100 K, and relaxed it. r²SCAN at 500 eV (PAW, Γ point, dipole correction) then relaxed it for up to 12 steps, towards 0.12 eV/Å. Atoms tagged 0 stayed where the potentials put them, and those tagged 2 moved as one body. The undoped stacks' and crystalline oxides' values were calculated beforehand in the DFT code, with the same PAW files. A threshold shift is the vacuum step of a blank, which is the same stack with a layer of HfO₂, less this stack's.", "check_against_measurements": "This method missed its check: for six elements, differences between mean shifts were 0.32 V off, where 0.25 was allowed and predicting no change gives 0.44. That supports a large change's direction, and not its size. The other quantities are unchecked. No measured shift was compared for Mo. No measured shift was compared for Nb.", "limits": "There is no silicon channel, gate metal or fixed charge, and the layer was put at the interface by hand. The potentials have no explicit long-range electrostatics. PET-MAD's energies favour large dipoles more than r²SCAN's do, so it probably exaggerates differences between layers. The slab's free faces can set its gap. The melt's height is fixed by an assumed volume for each oxide, which the added thickness mostly repeats.", "note": "This is one small glass. Its step scatters from glass to glass by 0.6 to 1.2 V, depending on the layer, so only the mean of many is a prediction. A state's shares are as the DFT code divides it among the atoms, and another division would give other shares.", "zero_of_the_shifts": "The blank only adds HfO₂ to HfO₂, which should shift nothing, yet its vacuum step lies 0.26 ± 0.05 V from that of the stack with no layer, for an unknown cause. So the zero of these shifts is unsure by about that much, and those from the blank were mostly more negative than the measured ones. This layer's mean shift is negative from the blank and positive from the stack with no layer, so the calculation doesn't show which way it moves a threshold.", "threshold_shift_of_all_cells_V": {"mean": -0.178, "standard_error": 0.065, "cells": 124, "mean_from_the_stack_with_no_layer": 0.084}, "r2SCAN": {"vacuum_step_hafnia_less_silica_eV": -1.092, "slab_gap_eV": 2.516, "highest_filled_state_shares": {"Si": 0.0, "O": 0.95, "Hf": 0.04, "Nb": 0.0, "Mo": 0.0}, "lowest_empty_state_shares": {"Si": 0.01, "O": 0.4, "Hf": 0.0, "Nb": 0.09, "Mo": 0.5}, "threshold_shift_V": 0.241, "largest_force_left_eV_per_angstrom": 0.111, "dopants": {"Mo": {"effective_coordination_number": 3.79, "oxygen_bond_angstrom": 1.761, "share_of_its_oxygens_on_Si": 0.25, "share_of_its_oxygens_on_Hf": 0.0}, "Nb": {"effective_coordination_number": 5.12, "oxygen_bond_angstrom": 1.949, "share_of_its_oxygens_on_Si": 0.2, "share_of_its_oxygens_on_Hf": 0.63}}, "Si_O_Si_bridges": 44, "oxygens_on_one_Si": 8, "O_O_bonds": 0}, "structure_from_the_learned_potentials": {"cell_angstrom": [10.5, 10.5, 30.0], "elements": "Si O Si O O O O O O Si O O O O Si Si O Si O Si O O O O Si O Si Si O O Si O O Si Si Si O O O Si O Si O O O Si Si Si Si O O O O O O O O O O O Si Si O O Si O O Si O O O O O O O Hf Hf O O Hf O O O Hf O O Hf O Hf O O Hf O Hf O O Hf Hf O O Hf O O Hf O O O O Hf Hf Hf O O O O O Hf O Hf O O O O O O O O Hf Hf O O O Hf Hf Hf O O O O O O Hf Hf O O O Nb O Nb O O O O O Nb O O Nb O O O O O Mo O O O Nb Nb O O Mo O", "tags": "00010100001101010001111001111001111101100101001000011001000111011110001111212111112121212121211111221211212122221112212222211211122122121222122211111111111111111111111111111", "positions_angstrom": [[9.522, 5.212, 6.503], [1.116, 10.161, 7.713], [8.882, 2.516, 6.496], [1.384, 9.99, 11.689], [2.77, 6.05, 5.67], [7.983, 1.039, 13.094], [8.828, 3.955, 5.719], [6.67, 3.954, 9.069], [2.35, 8.626, 5.788], [1.227, 9.735, 6.124], [4.183, 1.349, 17.206], [7.99, 7.995, 13.013], [7.623, 1.512, 6.229], [4.638, 8.119, 10.272], [9.323, 7.994, 6.443], [3.423, 4.4, 9.252], [2.025, 3.406, 5.408], [4.542, 7.228, 8.954], [2.175, 1.933, 7.459], [2.699, 0.363, 11.271], [8.833, 1.384, 10.472], [0.555, 1.812, 9.372], [2.721, 1.894, 11.81], [5.944, 7.46, 8.135], [6.15, 8.318, 6.755], [3.941, 10.008, 11.766], [9.175, 7.158, 12.29], [9.974, 7.916, 9.58], [2.776, 0.426, 9.645], [8.635, 5.38, 7.87], [1.447, 2.0, 6.001], [7.061, 10.252, 10.873], [6.369, 2.247, 10.99], [5.258, 0.543, 14.436], [9.96, 2.515, 10.343], [1.864, 3.258, 11.652], [1.71, 0.561, 5.281], [4.294, 3.076, 9.538], [8.041, 7.973, 15.755], [3.375, 7.465, 6.239], [9.518, 6.581, 5.66], [6.799, 0.991, 11.94], [7.717, 8.217, 6.335], [4.302, 5.721, 9.532], [3.365, 7.484, 7.864], [2.111, 4.739, 6.384], [1.323, 8.348, 11.638], [8.258, 4.146, 8.846], [6.875, 0.624, 7.395], [3.033, 4.495, 7.68], [9.944, 7.774, 7.949], [5.526, 0.894, 12.907], [0.302, 2.81, 11.694], [5.924, 9.937, 6.847], [8.842, 2.826, 8.094], [9.488, 9.39, 10.032], [4.935, 7.755, 5.784], [0.576, 4.932, 6.883], [10.242, 9.147, 5.754], [1.008, 7.832, 10.108], [8.333, 10.464, 9.866], [5.83, 2.653, 9.533], [5.98, 1.523, 8.387], [9.094, 6.97, 10.635], [4.208, 8.411, 11.812], [9.212, 3.972, 10.153], [9.708, 6.105, 18.007], [1.67, 0.915, 8.611], [10.326, 1.927, 6.124], [8.086, 10.448, 8.24], [2.223, 4.192, 10.368], [5.245, 8.037, 12.958], [9.825, 2.517, 18.74], [6.525, 5.947, 13.753], [1.397, 4.717, 24.715], [9.506, 0.881, 17.638], [8.402, 6.162, 23.185], [9.189, 5.684, 13.077], [8.018, 9.881, 18.244], [9.985, 9.36, 20.905], [2.004, 6.267, 20.826], [2.074, 3.403, 20.335], [6.646, 2.326, 22.709], [10.486, 2.801, 20.562], [1.391, 2.273, 24.652], [10.372, 9.245, 17.077], [3.146, 3.569, 24.291], [10.419, 4.834, 20.111], [6.647, 3.576, 24.295], [1.267, 1.244, 21.149], [4.9, 9.967, 24.711], [3.178, 1.667, 20.399], [10.144, 7.569, 22.694], [3.179, 8.283, 20.661], [5.305, 4.156, 16.453], [7.216, 6.792, 18.549], [8.835, 8.048, 17.57], [5.904, 2.482, 17.395], [6.65, 10.296, 22.898], [8.403, 9.974, 24.709], [6.92, 10.317, 20.026], [3.15, 5.04, 22.899], [1.152, 0.964, 17.413], [6.518, 7.292, 20.506], [10.147, 10.295, 22.888], [4.573, 5.928, 18.535], [3.145, 2.319, 22.704], [6.759, 4.146, 18.612], [4.9, 0.91, 23.189], [10.15, 8.823, 24.277], [1.398, 0.907, 23.177], [10.139, 2.323, 22.698], [5.98, 9.657, 14.884], [2.106, 5.193, 18.33], [8.071, 6.054, 20.972], [8.398, 2.281, 24.661], [4.9, 6.158, 23.188], [2.587, 9.486, 16.778], [3.152, 8.821, 24.282], [6.66, 7.574, 22.703], [3.154, 7.567, 22.699], [3.152, 10.292, 22.891], [4.894, 4.719, 24.719], [10.396, 8.079, 19.291], [8.489, 0.608, 21.097], [1.4, 7.526, 24.647], [5.098, 1.131, 21.079], [3.566, 4.834, 20.031], [8.488, 4.982, 19.347], [8.41, 7.53, 24.66], [6.649, 5.046, 22.906], [2.356, 7.832, 18.853], [8.398, 0.914, 23.183], [1.399, 6.153, 23.181], [6.302, 2.909, 20.604], [4.893, 2.276, 24.665], [4.657, 6.62, 21.023], [4.905, 7.527, 24.658], [8.4, 4.724, 24.716], [10.149, 5.04, 22.895], [5.36, 8.982, 20.199], [6.655, 8.824, 24.287], [10.146, 3.57, 24.287], [1.401, 9.967, 24.702], [4.973, 4.158, 21.277], [8.034, 8.666, 20.607], [0.905, 6.207, 19.137], [7.951, 2.191, 16.786], [2.731, 0.758, 16.32], [7.898, 5.156, 15.953], [1.062, 5.059, 15.56], [5.634, 7.01, 15.929], [1.752, 2.382, 15.296], [6.134, 1.574, 15.367], [8.213, 1.79, 14.873], [10.452, 0.026, 19.343], [9.617, 3.302, 14.563], [1.362, 9.471, 18.381], [4.389, 2.959, 19.193], [6.648, 1.531, 19.045], [1.932, 4.128, 13.045], [0.122, 7.836, 12.59], [1.427, 8.983, 21.225], [7.864, 4.954, 14.22], [3.662, 0.534, 14.634], [7.228, 3.388, 13.804], [9.506, 0.706, 15.496], [5.847, 5.724, 17.274], [6.602, 7.957, 14.429], [8.3, 3.416, 20.685], [2.744, 7.725, 12.085], [0.917, 3.73, 14.566], [2.849, 10.359, 19.47]]}, "structure_after_r2SCAN": {"cell_angstrom": [10.5, 10.5, 30.0], "elements": "Si O Si O O O O O O Si O O O O Si Si O Si O Si O O O O Si O Si Si O O Si O O Si Si Si O O O Si O Si O O O Si Si Si Si O O O O O O O O O O O Si Si O O Si O O Si O O O O O O O Hf Hf O O Hf O O O Hf O O Hf O Hf O O Hf O Hf O O Hf Hf O O Hf O O Hf O O O O Hf Hf Hf O O O O O Hf O Hf O O O O O O O O Hf Hf O O O Hf Hf Hf O O O O O O Hf Hf O O O Nb O Nb O O O O O Nb O O Nb O O O O O Mo O O O Nb Nb O O Mo O", "tags": "00010100001101010001111001111001111101100101001000011001000111011110001111212111112121212121211111221211212122221112212222211211122122121222122211111111111111111111111111111", "positions_angstrom": [[9.522, 5.212, 6.503], [1.116, 10.161, 7.713], [8.882, 2.516, 6.496], [1.408, 10.065, 11.67], [2.77, 6.05, 5.67], [8.082, 1.027, 13.01], [8.828, 3.955, 5.719], [6.67, 3.954, 9.069], [2.35, 8.626, 5.788], [1.227, 9.735, 6.124], [4.333, 1.222, 17.083], [7.989, 8.062, 12.888], [7.623, 1.512, 6.229], [4.625, 8.143, 10.249], [9.323, 7.994, 6.443], [3.433, 4.406, 9.244], [2.025, 3.406, 5.408], [4.542, 7.228, 8.954], [2.175, 1.933, 7.459], [2.73, 0.418, 11.249], [8.85, 1.399, 10.462], [0.562, 1.818, 9.369], [2.753, 1.946, 11.786], [5.944, 7.46, 8.135], [6.15, 8.318, 6.755], [3.962, 10.049, 11.727], [9.217, 7.244, 12.244], [10.032, 7.952, 9.564], [2.804, 0.454, 9.623], [8.635, 5.38, 7.87], [1.447, 2.0, 6.001], [7.111, 10.227, 10.82], [6.409, 2.237, 10.962], [5.338, 0.563, 14.357], [9.98, 2.53, 10.343], [1.88, 3.299, 11.63], [1.71, 0.561, 5.281], [4.301, 3.085, 9.542], [8.129, 7.953, 15.581], [3.375, 7.465, 6.239], [9.518, 6.581, 5.66], [6.89, 0.974, 11.877], [7.717, 8.217, 6.335], [4.312, 5.725, 9.534], [3.365, 7.484, 7.864], [2.111, 4.739, 6.384], [1.348, 8.427, 11.624], [8.258, 4.146, 8.846], [6.875, 0.624, 7.395], [3.033, 4.495, 7.68], [9.944, 7.774, 7.949], [5.623, 0.815, 12.82], [0.324, 2.832, 11.689], [5.924, 9.937, 6.847], [8.842, 2.826, 8.094], [9.577, 9.44, 9.998], [4.935, 7.755, 5.784], [0.576, 4.932, 6.883], [10.242, 9.147, 5.754], [1.065, 7.881, 10.096], [8.386, 10.471, 9.843], [5.835, 2.652, 9.528], [5.98, 1.523, 8.387], [9.147, 7.013, 10.6], [4.21, 8.456, 11.783], [9.226, 3.98, 10.143], [9.841, 6.095, 17.765], [1.67, 0.915, 8.611], [10.326, 1.927, 6.124], [8.086, 10.448, 8.24], [2.208, 4.211, 10.324], [5.256, 8.068, 12.911], [9.943, 2.548, 18.516], [6.642, 5.959, 13.602], [1.502, 4.701, 24.464], [9.606, 0.896, 17.451], [8.507, 6.146, 22.934], [9.307, 5.786, 13.034], [8.116, 9.882, 18.02], [10.068, 9.332, 20.68], [2.125, 6.245, 20.572], [2.194, 3.387, 20.106], [6.75, 2.31, 22.458], [10.618, 2.818, 20.344], [1.495, 2.257, 24.401], [10.465, 9.266, 16.863], [3.251, 3.553, 24.04], [10.55, 4.842, 19.882], [6.752, 3.56, 24.044], [1.384, 1.232, 20.899], [5.005, 9.952, 24.46], [3.295, 1.646, 20.156], [10.249, 7.553, 22.443], [3.286, 8.26, 20.415], [5.364, 4.134, 16.267], [7.335, 6.782, 18.306], [8.943, 8.053, 17.384], [5.966, 2.469, 17.23], [6.755, 10.28, 22.647], [8.508, 9.958, 24.458], [6.998, 10.3, 19.805], [3.255, 5.024, 22.648], [1.273, 0.977, 17.292], [6.62, 7.255, 20.246], [10.252, 10.279, 22.637], [4.707, 5.926, 18.355], [3.25, 2.303, 22.452], [6.867, 4.144, 18.408], [5.005, 0.894, 22.938], [10.255, 8.807, 24.026], [1.503, 0.891, 22.926], [10.244, 2.307, 22.447], [6.014, 9.676, 14.879], [2.24, 5.147, 18.092], [8.174, 6.032, 20.719], [8.503, 2.265, 24.41], [5.005, 6.142, 22.937], [2.647, 9.49, 16.562], [3.256, 8.805, 24.03], [6.765, 7.558, 22.452], [3.259, 7.551, 22.448], [3.257, 10.276, 22.64], [4.999, 4.704, 24.468], [10.499, 8.064, 19.058], [8.58, 0.579, 20.859], [1.504, 7.51, 24.396], [5.209, 1.099, 20.83], [3.676, 4.82, 19.827], [8.63, 4.954, 19.103], [8.515, 7.514, 24.409], [6.754, 5.031, 22.655], [2.448, 7.802, 18.602], [8.503, 0.898, 22.932], [1.504, 6.138, 22.93], [6.444, 2.907, 20.398], [4.998, 2.26, 24.414], [4.763, 6.582, 20.799], [5.01, 7.511, 24.407], [8.504, 4.708, 24.465], [10.254, 5.025, 22.644], [5.452, 8.946, 19.958], [6.76, 8.808, 24.036], [10.25, 3.554, 24.036], [1.506, 9.952, 24.451], [5.066, 4.102, 21.06], [8.123, 8.636, 20.341], [1.041, 6.19, 18.859], [8.043, 2.179, 16.63], [2.833, 0.78, 16.181], [7.923, 5.166, 15.862], [1.225, 5.266, 15.478], [5.677, 6.994, 15.749], [1.937, 2.57, 15.339], [6.224, 1.64, 15.206], [8.34, 1.872, 14.737], [10.538, 0.018, 19.143], [9.774, 3.436, 14.542], [1.445, 9.465, 18.182], [4.503, 2.947, 18.948], [6.784, 1.531, 18.85], [1.998, 4.202, 12.991], [0.132, 7.96, 12.565], [1.523, 8.962, 20.947], [7.981, 5.004, 14.116], [3.731, 0.616, 14.487], [7.446, 3.418, 13.616], [9.689, 0.826, 15.321], [5.952, 5.692, 17.071], [6.632, 7.993, 14.333], [8.442, 3.412, 20.471], [2.752, 7.789, 12.094], [1.063, 3.875, 14.572], [2.968, 10.31, 19.261]]}, "run_times": ["melt and quench of 2 cells with the learned potential PET-MAD, 64 runs (173 atoms): 2,499 to 8,274 s each on 4 vCPUs (AMD EPYC, Intel Xeon).", "r²SCAN relaxation, 127 runs (173 atoms): 129 to 1,338 s each on 16 vCPUs (AMD EPYC, Intel Xeon).", "HSE06 single point, 4 runs (173 atoms): 445 to 1,099 s each on 16 vCPUs (AMD EPYC, Intel Xeon)."]}